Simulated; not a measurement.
{"formula": "Mg3Rh2Ag", "space_group": "P4/mmm", "property": "orbital make-up of the electronic states", "method": {"name": "r²SCAN, with Löwdin's projections of the states", "program": "our DFT code", "known_error": "In our tests on 61 crystals, our DFT code and VASP agreed within 0.05 eV on a centre and 1 point on a share nine times in ten, but another choice of orbitals often changes a share by 10 to 60% of itself, and typically moves a centre by 0.1 eV, or by 0.3 for an early metal's d and 0.7 for a metal's p."}, "notes": ["Our DFT code projects the states on free atoms' orbitals, made orthogonal by Löwdin's method, and our own script averages over energy, so counts and shares are approximate.", "A shell's centre is the mean energy of the middle 80% of its filled states, over all its element's atoms, and its marks are the means around their 10% and 90% points. Its count includes its share of the bonds, so a formally empty shell has one too.", "Energies are from the Fermi level, and states are counted down to −12 eV. A shell may have gaps between its marks, so its centre is a mean and needn't be a level. Weight in a distant band can pull a mark far out, and the centre too.", "Densities of states are of both spins, and are converged to about 5%, except beside narrow peaks and in dips. Those at the Fermi level are averaged over about 0.1 eV, so beside a steep edge they take in its tail."], "caution": "Some of these results are doubtful; see the notes after them.", "values": {"filled_shells": {"Rh 4d": {"electrons_per_atom": 8.9, "centre_eV": -1.9, "lower_mark_eV": -3.3, "upper_mark_eV": -0.8}, "Ag 4d": {"electrons_per_atom": 9.9, "centre_eV": -5.43, "lower_mark_eV": -6.0, "upper_mark_eV": -4.5}}, "states_at_the_fermi_level_per_eV_per_atom": 0.3, "mean_states_per_eV_per_atom_in_ranges_from_the_fermi_level": {"−1.5 to 0 eV": 0.95, "−0.3 to 0 eV": 0.32, "0 to 0.3 eV": 0.28, "0 to 1.5 eV": 0.3}, "shares_at_the_fermi_level_percent": {"Rh 4d": 39, "Ag 4d": 1, "the rest": 60}, "states_at_the_fermi_level_per_eV_per_atom_of_its_element": {"Rh 4d": 0.36, "Ag 4d": 0.021}}, "structure": {"cell": {"a": 3.179, "c": 9.331}, "sites": [["Mg", "1a", 0, 0, 0], ["Mg", "2g", 0, 0, 0.3124], ["Rh", "2h", 0.5, 0.5, 0.1639], ["Ag", "1d", 0.5, 0.5, 0.5]], "relaxed_in": "r²SCAN", "starting_structure": "a calculated one from the Open Quantum Materials Database"}, "ground_state": {"method": "r²SCAN", "program": "our DFT code", "energy_above_hull_meV_per_atom": 15, "magnetic_order": "none"}, "notes_on_the_results": {"notes": ["Within 1.5 eV of the Fermi level the density of states, per eV and atom and averaged over about 0.1 eV, is highest (1.59) at −1.40 eV. It stays above half of that from −1.68 to −0.63 eV, which reaches beyond those 1.5 eV. Within 1.5 eV of the Fermi level it is lowest (0.25) at +0.40 eV.", "The rest of the states lies in shells that aren't named, such as most elements' outer s, or in no orbital, as between the atoms. At the Fermi level it is so large that the named shells are a poor description. Most metals' empty p shells aren't projected on, so their neighbours' counts and shares take in part of that weight.", "The remaining notes are on the crystal's structure and ground state.", "The crystal lies 15 meV per atom above another structure of this formula, one from Alexandria in space group Cmmm."]}, "run_times": {"this_property": ["Our DFT code, r²SCAN single point with density of states (6 atoms, 484 k-points, 3,087-point k-mesh for the density of states): 24 s on 4 vCPUs (AMD EPYC)."]}}